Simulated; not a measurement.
{"formula": "Cu3Mo2O9", "space_group": "Pnma", "property": "electric field gradients and quadrupole couplings", "method": {"name": "r²SCAN+U (U = 3 eV on Cu and 2.7 eV on Mo)", "program": "dft", "known_error": "In our tests on 74 crystals, none a known magnet or with a U, 83 quadrupole couplings lay typically 10% from the measured ones, but small ones can be far off, and in four salts with nearly degenerate d orbitals Fe's Mössbauer splittings were mostly 1.6 to 3 times too large."}, "notes": ["The gradients are for atoms at rest. Vzz is the tensor's principal value of largest size. A coupling is the size of eQVzz/h, for the isotope's tabulated quadrupole moment Q (Stone, IAEA, INDC(NDS)-0833, 2021). A site's number counts its element's sites in the structure's order.", "The gradients are those of the magnetic state, whose order, uneven filling of the orbitals or slight distortion can give a site a gradient or an asymmetry that the structure's symmetry forbids. Where it makes a site's atoms differ, the largest is given. An NQR line leaves out the hyperfine field of that order, which would split it.", "The remaining notes are on the crystal's structure and ground state.", "In our tests on ten oxides and oxychlorides of divalent Cu, the gap in r²SCAN with a U missed measured ones by 0.4 eV on average, and was from 1.0 too narrow to 0.4 too wide.", "r²SCAN+U can choose the wrong magnetic order, or give one to a crystal that really has none."], "caution": "Some of these results are doubtful; see the notes after them.", "values": {"sites": {"Cu1": {"Vzz_1e21_V_per_m2": 14.1, "asymmetry": 0.62, "Vzz_axis": "towards a neighbouring O", "isotope": "63Cu", "quadrupole_coupling_size_MHz": 74.9, "highest_NQR_line_MHz": 39.8}, "Cu2": {"Vzz_1e21_V_per_m2": -17.1, "asymmetry": 0.3, "Vzz_axis": "at 85° to its shortest bond (to O)", "isotope": "63Cu", "quadrupole_coupling_size_MHz": 90.8, "highest_NQR_line_MHz": 46.1}, "Cu3": {"Vzz_1e21_V_per_m2": -18.7, "asymmetry": 0.12, "Vzz_axis": "at 86° to its shortest bond (to O)", "isotope": "63Cu", "quadrupole_coupling_size_MHz": 99.5, "highest_NQR_line_MHz": 49.9}, "Mo1": {"Vzz_1e21_V_per_m2": 3.17, "asymmetry": 0.16, "isotope": "95Mo", "quadrupole_coupling_size_MHz": 1.69, "highest_NQR_line_MHz": 0.503}, "Mo2": {"Vzz_1e21_V_per_m2": -1.68, "asymmetry": 0.07, "isotope": "95Mo", "quadrupole_coupling_size_MHz": 0.894, "highest_NQR_line_MHz": 0.268}, "O1": {"Vzz_1e21_V_per_m2": 4.82, "asymmetry": 0.41, "isotope": "17O", "quadrupole_coupling_size_MHz": 2.98, "highest_NQR_line_MHz": 0.868}, "O2": {"Vzz_1e21_V_per_m2": -2.27, "asymmetry": 0.35, "isotope": "17O", "quadrupole_coupling_size_MHz": 1.4, "highest_NQR_line_MHz": 0.411}, "O3": {"Vzz_1e21_V_per_m2": 4.75, "asymmetry": 0.11, "isotope": "17O", "quadrupole_coupling_size_MHz": 2.94, "highest_NQR_line_MHz": 0.88}, "O4": {"Vzz_1e21_V_per_m2": 1.69, "asymmetry": 0.45, "isotope": "17O", "quadrupole_coupling_size_MHz": 1.05, "highest_NQR_line_MHz": 0.303}, "O5": {"Vzz_1e21_V_per_m2": 2.0, "asymmetry": 0.53, "isotope": "17O", "quadrupole_coupling_size_MHz": 1.24, "highest_NQR_line_MHz": 0.354}, "O6": {"Vzz_1e21_V_per_m2": -4.67, "asymmetry": 0.71, "isotope": "17O", "quadrupole_coupling_size_MHz": 2.89, "highest_NQR_line_MHz": 0.801}, "O7": {"Vzz_1e21_V_per_m2": -4.3, "asymmetry": 0.89, "isotope": "17O", "quadrupole_coupling_size_MHz": 2.66, "highest_NQR_line_MHz": 0.717}}}, "structure": {"cell": {"a": 7.74, "b": 6.869, "c": 14.609}, "sites": [["Cu", "4a", 0, 0, 0], ["Cu", "4c", 0.1582, 0.25, 0.1366], ["Cu", "4c", 0.2992, 0.25, 0.9342], ["Mo", "4c", 0.1434, 0.25, 0.3834], ["Mo", "4c", 0.2457, 0.25, 0.6616], ["O", "4c", 0.0406, 0.25, 0.6078], ["O", "4c", 0.0911, 0.25, 0.0095], ["O", "4c", 0.1857, 0.25, 0.2653], ["O", "4c", 0.2158, 0.25, 0.778], ["O", "4c", 0.4226, 0.25, 0.0972], ["O", "8d", 0.1315, 0.5384, 0.1278], ["O", "8d", 0.2365, 0.037, 0.4334]], "relaxed_in": "r²SCAN+U (U = 3 eV on Cu and 2.7 eV on Mo)", "starting_structure": "a measured one from the Crystallography Open Database"}, "ground_state": {"method": "r²SCAN+U", "program": "dft", "energy_above_hull_meV_per_atom": 9, "magnetic_order": "antiferromagnetic"}, "notes_on_the_results": {"notes": ["By Löwdin's projections, Cu1's d orbitals hold 9.24 electrons, and dxy + dx²−y² − (dxz + dyz)/2 − dz² is +0.66, with z along the axis of Vzz; Cu2's d orbitals hold 9.23 electrons, and dxy + dx²−y² − (dxz + dyz)/2 − dz² is −0.65, with z along the axis of Vzz; Cu3's d orbitals hold 9.22 electrons, and dxy + dx²−y² − (dxz + dyz)/2 − dz² is −0.69, with z along the axis of Vzz. These counts move charge from anions to cations, so they compare only between sites with like neighbours, and to about 0.03 electron. A positive imbalance makes Vzz more positive, but uneven p orbitals, which aren't counted, often outweigh it.", "Where the asymmetry is near 1, Vzz's sign and axis say little.", "The remaining notes are on the crystal's structure and ground state.", "The electrons with a U may settle in several states, and this is the lowest that a search found in this cell."]}, "run_times": {"this_property": ["r²SCAN+U single point with electric field gradients (56 atoms, 60 k-points, spin-polarised): 9.2 min on 16 vCPUs (AMD EPYC).", "r²SCAN+U single point (56 atoms, 60 k-points, spin-polarised): 9.0 min on 16 vCPUs (AMD EPYC).", "Together these used 4.9 vCPU-hours."]}}